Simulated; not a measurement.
{"subject": "A step of wet etching: the Si–N bond of Si(OSi(OH)₃)(OH)₂–NHSiH₃, attacked in water by H₃PO₄, with 3 further water molecules", "context": "The cluster is a free molecule that stands for one site of nitride with silica on it, with no lattice to hold it. The etchant is met in hot phosphoric acid. Clusters and etchants are crossed systematically, so this needn't be a workable etch, and one step's rate isn't a film's etch rate.", "cluster_smiles": "O[Si](O)(O)O[Si:1](O)(O)[NH:2][SiH3]", "etchant_smiles": "[OH:3]P(O)(O)=O", "numbered_atoms": "1 is the centre, 2 leaves it, and 3 or an atom like it attacks. Protons on N, O, S and halogens are free to move, so the names are of the starting forms.", "total_charge": 0, "method": {"search": "A learned potential (OrbMol-v2), with a correction for the solvent that we fitted to DFT, searched at random for the complexes, intermediates and saddles, with protons passing directly or by way of the other molecules. It kept only paths on which the named etchant breaks the named bond, though a water may bind the centre too, and which leave the cluster's other bonds whole. So an attack by another of the molecules, on another bond or on a capping group may be faster. Most of that search ran on a quicker network that we taught to copy the potential, which then refined the lowest. All structures are closed shells, so no path by way of radicals, or of the solid's own electrons and holes, was searched.", "structures_and_vibrations": "B3LYP-D4 in PySCF, in a C-PCM continuum of water with SMD's radii (but at least 2 Å for metals), then converged the lowest candidates, followed each saddle downhill to both its ends by relaxations in short steps, and gave the vibrations, by differences of its forces. Its basis is def2-SVP on H to F, and def2-TZVP on heavier atoms without the main groups' f functions, with diffuse functions on N, chalcogens and halogens. Every structure, vibration and energy here is from DFT or beyond. ", "energies": "Final energies are single points by PySCF, in the def2-TZVPD basis with density fitting, in SMD's continuum of water at 25 °C, with SMD18's radii for Br and I and at least 2 Å for each metal. Elements past Kr have def2's scalar-relativistic core potentials, and there is no other relativity, no spin–orbit coupling and no counterpoise correction. The second continuum is C-PCM, with 1.2 times the van der Waals radii (1.32 Å for H, and at least 2.4 Å for metals) and no surface tensions. The values in a vacuum are on the same structures. There most ions with two or more negative charges don't bind their last electrons, which only the basis holds in. CCSD(T) is a composite estimate of its basis limit in a vacuum, with ωB97M-V's solvation energy added: Hartree–Fock in quadruple zeta, MP2's correlation extrapolated from triple and quadruple zeta (both by PySCF), and Psi4's DLPNO-CCSD(T) less its local MP2 in triple zeta, with its normal cut-offs, but for a tight one on pairs and looser ones on triples. The bases are jun-cc-pV(n+d)Z for H, B to F and Al to Cl, cc-pwCVnZ for the d block, and aug-cc-pwCVnZ less its highest diffuse shell for the heavier p block, with core potentials from Cu on. The d block's outer cores and the heavier p block's d shells are correlated, and other cores are frozen. On 14 small reactions of ours, the local approximation was 0.014 eV (0.6% of their mean size) from canonical CCSD(T) on average, and at most 0.04 eV (3%), and bound every complex a little too weakly.", "charges_and_bond_orders": "Charges, Wiberg's bond orders (both in intrinsic atomic orbitals) and frontier levels are ωB97M-V's in SMD. Atoms are numbered by their lines in that point's own structure, and angles are in degrees.", "free_energies": "A free energy adds to each method's energy the zero-point and thermal terms of a rigid rotor and harmonic oscillator, with Grimme's free-rotor entropy for soft modes, at 1 mol/L. Each state is the lowest arrangement that was found for it, with no symmetry number or entropy of conformers, so values are for one bond. Changes of conformer and of hydrogen bonds, the moves of protons away from an intermediate's centre or within the reactants' and products' complexes, and a metal's uptake of water are all taken to be fast.", "barriers_and_rates": "The barrier is the largest rise in free energy along the path, from the separate reactants, their complex, or any intermediate that is reached before that rise's top. B3LYP-D4, with estimated thermal terms, judges which minima off the path are so reached. But where such a minimum seemed deep enough to raise the barrier, and its way in lay within about 30 kJ/mol of that top, ωB97M-V at 25 °C settles it for all methods. Every method's barrier is along the path that is lowest by ωB97M-V, which needn't be its own lowest. Rates are Eyring's, with no tunnelling or recrossing. The continuum is that of pure water at 25 °C at every temperature, which is a rough stand-in for a hot or concentrated bath, and its own entropy is counted in the energy. Bringing molecules together costs a gas's entropy here, so a barrier from the separate reactants probably grows too fast with temperature, by roughly 15 kJ/mol in 100 K, and these rates give no reliable activation energy."}, "known_errors": "These calculations missed their check against measurements, in every method. On 31 measured rates of molecules in water, ωB97M-V's barriers are 13 kJ/mol (17%) off on average, which is over a hundredfold in rate. It orders 49 of 53 clearly different pairs of molecules' rates rightly, but its differences are about as far off as the measured ones are large. Against 19 etch rates of Si, Ge and their compounds, each taken as one site's barrier, it's 27 kJ/mol (30%) off, and orders only 16 of 21 clear pairs rightly, so it doesn't predict selectivities. Its 22 activation energies are 30 kJ/mol (51%) too low on average. No molecule tested an oxidation, fluoride's attack on Si, or any bond of Si or Ge but Si–O, and nothing tested HfO₂, ZrO₂, a low-k film or any III–V compound but AlN. For Si–N bonds, ωB97M-V's barriers are 38 kJ/mol (40%) too low on average against six etch rates of silicon nitride, and they wrongly make it faster than silica in dilute HF. In our own tests, three new searches in place of the one, with an earlier and less thorough way of following them up, moved 102 barriers by 4 kJ/mol (6%) on average, 13 of them by over 10, and by at most 26. Converging and vibrating the structures again in a triple-zeta basis on every atom moved 21 smaller cases' barriers by 1.2 kJ/mol (1.4%) on average, and by at most 4. The forces leave out the grid's response. Adding it, on a finer grid, moved 34 structures' free energies by 0.3 kJ/mol on average (0.4% of a typical barrier), and by at most 3.", "separate_reactants": {"about": "The zero of every level is the cluster alone at 1 mol/L, and the etchant together with its waters at 1 mol/L, each in the continuum.", "cluster": {"centre": "Si6", "centre's_charge": 1.92, "centre's_neighbours": [{"atoms": "Si6–N9", "group": "NH(Si), which leaves", "length_ang": 1.702, "bond_order": 0.79, "charge": -1.21, "hydrogen_bonds_accepted": 0}, {"atoms": "Si6–O5", "group": "O(Si)", "length_ang": 1.635, "bond_order": 0.68, "charge": -1.02, "hydrogen_bonds_accepted": 0, "angle_from_the_leaving_atom": 104}, {"atoms": "Si6–O7", "group": "OH", "length_ang": 1.637, "bond_order": 0.76, "charge": -0.91, "hydrogen_bonds_accepted": 0, "angle_from_the_leaving_atom": 115}, {"atoms": "Si6–O8", "group": "OH", "length_ang": 1.64, "bond_order": 0.75, "charge": -0.91, "hydrogen_bonds_accepted": 0, "angle_from_the_leaving_atom": 115}], "highest_filled_eV": -9.941, "lowest_empty_eV": 0.56, "imaginary_modes_counted_as_real_per_cm": ["16i"]}, "etchant_with_its_waters": {"molecules": "H₃PO₄ + 3 H₂O", "highest_filled_eV": -11.023, "imaginary_modes_counted_as_real_per_cm": ["14i"]}}, "mechanism": "associative: the centre takes a new group, and the bond breaks afterwards", "lowest_path_found": [{"point": "the reactants' complex", "molecules": "Si₃H₁₀NO₆⁺ + H₂PO₄⁻ + 3 H₂O", "free_energy_at_25_C_kJ_per_mol": {"ωB97M-V": 20.0, "PBE0-D3(BJ)": 8.2, "r²SCAN-D4": 6.1, "LC-ωPBE-D3(BJ)": 16.0, "ωB97M-V in C-PCM": 13.6}, "energy_without_thermal_terms_by_ωB97M-V_kJ_per_mol": -66.9, "centre": "Si6", "centre's_charge": 1.94, "centre's_neighbours": [{"atoms": "Si6–N9", "group": "NH₂(Si), which leaves", "length_ang": 1.829, "bond_order": 0.54, "charge": -0.97, "hydrogen_bonds_accepted": 0}, {"atoms": "Si6–O5", "group": "O(Si)", "length_ang": 1.602, "bond_order": 0.74, "charge": -1.02, "hydrogen_bonds_accepted": 0, "angle_from_the_leaving_atom": 102}, {"atoms": "Si6–O7", "group": "OH", "length_ang": 1.608, "bond_order": 0.83, "charge": -0.92, "hydrogen_bonds_accepted": 0, "angle_from_the_leaving_atom": 108}, {"atoms": "Si6–O8", "group": "OH", "length_ang": 1.609, "bond_order": 0.83, "charge": -0.92, "hydrogen_bonds_accepted": 0, "angle_from_the_leaving_atom": 106}]}, {"point": "saddle 1", "what": "Between the two ends of its descents, Si6–O15 forms.", "unstable_mode_per_cm": "44i", "that_mode_mostly_changes": ["Si6–O15"], "free_energy_at_25_C_kJ_per_mol": {"ωB97M-V": 30.5, "PBE0-D3(BJ)": 25.5, "r²SCAN-D4": 19.8, "LC-ωPBE-D3(BJ)": 28.6, "ωB97M-V in C-PCM": 27.8}, "energy_without_thermal_terms_by_ωB97M-V_kJ_per_mol": -53.4, "centre": "Si6", "centre's_charge": 1.91, "centre's_neighbours": [{"atoms": "Si6–N9", "group": "NH₂(Si), which leaves", "length_ang": 1.843, "bond_order": 0.55, "charge": -0.94, "hydrogen_bonds_accepted": 0}, {"atoms": "Si6–O5", "group": "O(Si)", "length_ang": 1.611, "bond_order": 0.73, "charge": -1.01, "hydrogen_bonds_accepted": 0, "angle_from_the_leaving_atom": 101}, {"atoms": "Si6–O7", "group": "OH", "length_ang": 1.623, "bond_order": 0.79, "charge": -0.9, "hydrogen_bonds_accepted": 0, "angle_from_the_leaving_atom": 100}, {"atoms": "Si6–O8", "group": "OH", "length_ang": 1.607, "bond_order": 0.83, "charge": -0.92, "hydrogen_bonds_accepted": 0, "angle_from_the_leaving_atom": 100}, {"atoms": "Si6–O15", "group": "O(P)", "length_ang": 2.757, "bond_order": 0.08, "charge": -1.04, "hydrogen_bonds_accepted": 1, "angle_from_the_leaving_atom": 171}]}, {"point": "intermediate 1", "what": "an adduct", "molecules": "Si₃H₁₂PNO₁₀ + 3 H₂O", "free_energy_at_25_C_kJ_per_mol": {"ωB97M-V": -3.5, "PBE0-D3(BJ)": -4.8, "r²SCAN-D4": -9.9, "LC-ωPBE-D3(BJ)": -5.2, "ωB97M-V in C-PCM": -6.6}, "energy_without_thermal_terms_by_ωB97M-V_kJ_per_mol": -93.0, "centre": "Si6", "centre's_charge": 1.86, "centre's_neighbours": [{"atoms": "Si6–N9", "group": "NH₂(Si), which leaves", "length_ang": 1.991, "bond_order": 0.4, "charge": -0.94, "hydrogen_bonds_accepted": 0}, {"atoms": "Si6–O5", "group": "O(Si)", "length_ang": 1.656, "bond_order": 0.65, "charge": -1.02, "hydrogen_bonds_accepted": 0, "angle_from_the_leaving_atom": 87}, {"atoms": "Si6–O7", "group": "OH", "length_ang": 1.663, "bond_order": 0.72, "charge": -0.91, "hydrogen_bonds_accepted": 0, "angle_from_the_leaving_atom": 86}, {"atoms": "Si6–O8", "group": "OH", "length_ang": 1.649, "bond_order": 0.75, "charge": -0.92, "hydrogen_bonds_accepted": 0, "angle_from_the_leaving_atom": 86}, {"atoms": "Si6–O15", "group": "O(P)", "length_ang": 1.793, "bond_order": 0.51, "charge": -0.97, "hydrogen_bonds_accepted": 0, "angle_from_the_leaving_atom": 177}]}, {"point": "saddle 2", "what": "Between the two ends of its descents, Si6–N9 breaks.", "unstable_mode_per_cm": "136i", "that_mode_mostly_changes": ["Si6–N9"], "free_energy_at_25_C_kJ_per_mol": {"ωB97M-V": 7.9, "PBE0-D3(BJ)": 8.5, "r²SCAN-D4": 2.4, "LC-ωPBE-D3(BJ)": 12.4, "ωB97M-V in C-PCM": 1.4}, "energy_without_thermal_terms_by_ωB97M-V_kJ_per_mol": -77.0, "centre": "Si6", "centre's_charge": 1.91, "centre's_neighbours": [{"atoms": "Si6–N9", "group": "NH₂(Si), which leaves", "length_ang": 2.491, "bond_order": 0.18, "charge": -0.98, "hydrogen_bonds_accepted": 0}, {"atoms": "Si6–O5", "group": "O(Si)", "length_ang": 1.625, "bond_order": 0.69, "charge": -1.02, "hydrogen_bonds_accepted": 0, "angle_from_the_leaving_atom": 81}, {"atoms": "Si6–O7", "group": "OH", "length_ang": 1.64, "bond_order": 0.76, "charge": -0.9, "hydrogen_bonds_accepted": 0, "angle_from_the_leaving_atom": 83}, {"atoms": "Si6–O8", "group": "OH", "length_ang": 1.632, "bond_order": 0.77, "charge": -0.91, "hydrogen_bonds_accepted": 0, "angle_from_the_leaving_atom": 80}, {"atoms": "Si6–O15", "group": "O(P)", "length_ang": 1.703, "bond_order": 0.59, "charge": -0.97, "hydrogen_bonds_accepted": 0, "angle_from_the_leaving_atom": 178}]}, {"point": "the products' complex", "molecules": "Si₂H₆PO₁₀⁻ + SiH₆N⁺ + 3 H₂O", "free_energy_at_25_C_kJ_per_mol": {"ωB97M-V": -40.6, "PBE0-D3(BJ)": -49.5, "r²SCAN-D4": -51.9, "LC-ωPBE-D3(BJ)": -42.5, "ωB97M-V in C-PCM": -43.8}, "energy_without_thermal_terms_by_ωB97M-V_kJ_per_mol": -125.0, "centre": "Si6", "centre's_charge": 1.96, "centre's_neighbours": [{"atoms": "Si6–N9", "group": "NH₃(Si), which leaves", "length_ang": 4.018, "bond_order": 0, "charge": -0.79, "hydrogen_bonds_accepted": 0}, {"atoms": "Si6–O5", "group": "O(Si)", "length_ang": 1.618, "bond_order": 0.72, "charge": -1.02, "hydrogen_bonds_accepted": 0}, {"atoms": "Si6–O7", "group": "OH", "length_ang": 1.633, "bond_order": 0.74, "charge": -0.88, "hydrogen_bonds_accepted": 1}, {"atoms": "Si6–O8", "group": "OH", "length_ang": 1.619, "bond_order": 0.8, "charge": -0.93, "hydrogen_bonds_accepted": 0}, {"atoms": "Si6–O15", "group": "O(P)", "length_ang": 1.639, "bond_order": 0.69, "charge": -0.99, "hydrogen_bonds_accepted": 0}], "imaginary_modes_counted_as_real_per_cm": ["23i"]}], "barrier": {"at_25_C_kJ_per_mol": {"ωB97M-V": 30.5, "PBE0-D3(BJ)": 25.5, "r²SCAN-D4": 19.8, "LC-ωPBE-D3(BJ)": 28.6, "ωB97M-V in C-PCM": 27.8}, "range_over_the_methods_kJ_per_mol": 10.7, "that_range_as_percent_of_ωB97M-V's_barrier": 35, "by_ωB97M-V_it_runs": "from the separate reactants to saddle 1", "its_parts_by_ωB97M-V_kJ_per_mol": {"energy_in_a_vacuum": -122.9, "the_continuum": 69.5, "zero_point_energy": 18.9, "thermal_enthalpy": -6.2, "minus_T_times_entropy": 71.2}, "the_same_rise_by_the_structures'_B3LYP-D4_kJ_per_mol": 16.0}, "rates": [{"celsius": 25, "barrier_by_ωB97M-V_kJ_per_mol": 30.5, "log10_of_the_rate_per_second_with_1_mol_per_L_of_etchant": {"ωB97M-V": 7.5, "PBE0-D3(BJ)": 8.3, "r²SCAN-D4": 9.3, "LC-ωPBE-D3(BJ)": 7.8, "ωB97M-V in C-PCM": 7.9}, "log10_of_the_dilute_rate_constant_from_the_separate_reactants_by_ωB97M-V_L_per_mol_s": 7.5}, {"celsius": 80, "barrier_by_ωB97M-V_kJ_per_mol": 43.6, "log10_of_the_rate_per_second_with_1_mol_per_L_of_etchant": {"ωB97M-V": 6.4, "PBE0-D3(BJ)": 7.1, "r²SCAN-D4": 8.0, "LC-ωPBE-D3(BJ)": 6.7, "ωB97M-V in C-PCM": 6.8}}, {"celsius": 160, "barrier_by_ωB97M-V_kJ_per_mol": 62.9, "log10_of_the_rate_per_second_with_1_mol_per_L_of_etchant": {"ωB97M-V": 5.4, "PBE0-D3(BJ)": 6.0, "r²SCAN-D4": 6.7, "LC-ωPBE-D3(BJ)": 5.6, "ωB97M-V in C-PCM": 5.7}}], "net_reaction": {"about": "That bond's reaction with the neutral reagent, between separate molecules in the continuum with no explicit water, each at 1 mol/L but for water, which is pure. Against eight measured equilibria, ωB97M-V's net reactions are 28 kJ/mol (109%) too favourable for the four in which HF replaces a borate's OH, and 6 (47%) off on average for the rest.", "smiles": "O=P(O)(O)O + O[Si](O)(O)O[Si](O)(O)N[SiH3] >> N[SiH3] + O=P(O)(O)O[Si](O)(O)O[Si](O)(O)O", "free_energy_at_25_C_kJ_per_mol": {"ωB97M-V": -38.6, "PBE0-D3(BJ)": -38.9, "r²SCAN-D4": -43.3, "LC-ωPBE-D3(BJ)": -36.8, "CCSD(T)": -38.4, "ωB97M-V in C-PCM": -47.7}, "energy_without_thermal_terms_by_ωB97M-V_kJ_per_mol": -49.4}, "starts_in_the_search": 10465, "series": ["Si(OH)₂R–NHSiH₃, in which what changes is the group R on the centre", "Si(OSi(OH)₃)(OH)₂–NHSiH₃ with each etchant"], "structures_ang": {"the separate cluster": ["O -2.575 -1.842 -0.080", "Si -1.360 -1.075 -0.852", "O -0.640 -1.980 -2.007", "O -1.985 0.238 -1.595", "O -0.277 -0.688 0.290", "Si 0.190 0.273 1.528", "O 0.645 -0.624 2.820", "O -1.072 1.108 2.158", "N 1.421 1.245 0.867", "Si 2.025 1.239 -0.762", "H -3.312 -2.202 -0.596", "H -0.121 -2.755 -1.745", "H -1.404 0.783 -2.149", "H 1.427 -1.189 2.734", "H -1.462 1.815 1.622", "H 1.875 1.906 1.500", "H 2.972 2.371 -0.892", "H 2.731 -0.025 -1.098", "H 0.921 1.402 -1.743"], "the reactants' complex": ["O 2.282 0.527 -2.106", "Si 0.688 0.230 -1.869", "O -0.217 1.586 -1.756", "O 0.106 -0.692 -3.062", "O 0.645 -0.526 -0.433", "Si 0.678 -1.465 0.864", "O 2.097 -2.192 1.074", "O -0.558 -2.490 0.967", "N 0.467 -0.259 2.222", "Si 1.835 0.917 2.571", "O -2.656 -1.168 0.110", "P -2.820 0.307 0.371", "O -4.334 0.494 0.849", "O -2.810 1.123 -1.000", "O -1.859 0.931 1.351", "O 3.938 -1.167 -0.534", "O -0.163 2.879 0.528", "O -2.188 -1.896 -2.482", "H 2.595 0.942 -2.923", "H -0.094 2.174 -0.950", "H -0.767 -1.158 -2.899", "H 2.851 -1.875 0.490", "H -1.437 -2.084 0.692", "H 0.240 -0.763 3.093", "H 2.397 1.299 1.266", "H 2.796 0.158 3.393", "H 1.241 2.047 3.305", "H -0.543 3.770 0.524", "H -4.565 1.401 1.114", "H -1.903 1.309 -1.359", "H 3.461 -0.565 -1.145", "H 4.371 -1.818 -1.107", "H -2.089 -2.860 -2.487", "H -0.868 2.286 0.891", "H -2.390 -1.662 -1.541", "H -0.426 0.260 1.979"], "saddle 1": ["O 2.911 0.321 -2.055", "Si 1.337 0.144 -1.662", "O 0.519 1.563 -1.687", "O 0.630 -0.885 -2.688", "O 1.375 -0.440 -0.137", "Si 0.801 -1.093 1.219", "O 0.991 -0.185 2.551", "O -0.523 -1.990 1.060", "N 2.053 -2.405 1.541", "Si 2.646 -3.379 0.085", "O -2.611 -0.699 0.115", "P -2.262 0.758 0.322", "O -3.522 1.474 0.960", "O -2.117 1.496 -1.089", "O -1.013 0.982 1.140", "O -2.786 3.971 1.510", "O 0.498 3.088 0.480", "O -1.876 -1.675 -2.325", "H 3.139 0.697 -2.919", "H 0.675 2.211 -0.940", "H -0.319 -1.177 -2.547", "H 0.340 0.540 2.600", "H -1.371 -1.572 0.720", "H 1.676 -3.052 2.252", "H 3.618 -2.511 -0.597", "H 1.448 -3.660 -0.724", "H 3.256 -4.596 0.650", "H 1.289 3.129 1.038", "H -3.332 2.435 1.182", "H -1.182 1.519 -1.426", "H -3.162 4.628 0.902", "H -1.833 3.974 1.316", "H -2.191 -1.346 -1.445", "H -0.060 2.358 0.860", "H -1.915 -2.642 -2.262", "H 2.873 -1.981 2.003"], "intermediate 1": ["O -1.743 0.978 -1.665", "Si -2.036 0.853 -0.049", "O -1.787 2.272 0.700", "O -3.575 0.369 0.218", "O -1.106 -0.344 0.520", "Si 0.341 -0.778 1.197", "O 0.905 0.103 2.490", "O 0.999 -2.223 0.751", "N -0.699 -1.821 2.537", "Si -2.062 -2.819 1.903", "O 1.605 2.055 -1.612", "P 1.601 0.576 -1.395", "O 2.982 -0.030 -1.830", "O 0.551 -0.182 -2.305", "O 1.336 0.201 0.071", "O 0.622 3.417 0.571", "O 3.134 -2.529 -1.048", "O -0.689 3.211 -2.598", "H -1.489 1.869 -2.047", "H -0.887 2.704 0.666", "H -4.297 0.907 -0.139", "H 1.521 0.809 2.244", "H 1.725 -2.241 0.094", "H -0.037 -2.401 3.065", "H -3.281 -1.993 1.977", "H -2.186 -4.001 2.785", "H -1.762 -3.243 0.525", "H 3.957 -2.807 -0.615", "H 3.111 -0.995 -1.573", "H -0.386 0.144 -2.159", "H 1.150 3.173 1.346", "H 1.056 2.959 -0.188", "H 0.206 2.875 -2.352", "H 2.970 -3.188 -1.742", "H -0.686 3.272 -3.566", "H -1.064 -1.149 3.223"], "saddle 2": ["O -2.597 0.174 2.205", "Si -1.929 0.864 0.882", "O -2.914 0.767 -0.437", "O -1.657 2.435 1.162", "O -0.586 0.027 0.569", "Si 0.868 -0.596 0.937", "O 1.474 -0.272 2.426", "O 1.236 -2.002 0.194", "N -0.580 -2.171 2.213", "Si -1.562 -3.184 1.162", "O 2.031 2.674 -1.177", "P 2.004 1.191 -1.271", "O 3.347 0.651 -1.889", "O 0.874 0.616 -2.192", "O 1.882 0.504 0.124", "O -0.360 3.850 -0.717", "O 3.320 -1.987 -1.649", "O -1.305 1.942 -2.466", "H -3.421 0.531 2.568", "H -3.201 -0.114 -0.725", "H -1.179 2.991 0.491", "H 1.130 -0.773 3.176", "H 1.972 -1.985 -0.460", "H 0.009 -2.725 2.841", "H -2.041 -2.386 0.012", "H -2.750 -3.726 1.873", "H -0.726 -4.314 0.700", "H 4.128 -2.412 -1.318", "H 3.430 -0.348 -1.851", "H -0.004 1.146 -2.278", "H -0.321 4.818 -0.688", "H 0.569 3.526 -0.842", "H -1.097 2.777 -1.986", "H 3.100 -2.455 -2.471", "H -1.994 1.515 -1.914", "H -1.150 -1.550 2.795"], "the products' complex": ["O -0.153 1.569 -1.602", "Si -1.339 0.445 -1.695", "O -2.685 0.904 -0.884", "O -1.670 0.139 -3.253", "O -0.879 -0.911 -0.910", "Si 0.323 -1.868 -0.402", "O 0.762 -2.754 -1.702", "O -0.147 -2.825 0.816", "N -1.514 0.734 2.047", "Si -2.212 2.008 3.148", "O 2.346 -0.065 2.320", "P 1.983 0.355 0.934", "O 0.852 1.359 0.809", "O 3.268 0.879 0.171", "O 1.589 -0.941 0.071", "O 0.057 -1.445 3.138", "O 2.552 1.265 -2.366", "O 0.339 -1.420 -4.180", "H 0.248 1.638 -0.685", "H -3.071 1.776 -1.051", "H 1.133 -0.901 -4.384", "H -1.234 -0.135 2.548", "H -0.112 -2.432 1.729", "H 1.463 -3.420 -1.628", "H -1.163 2.279 4.148", "H -3.432 1.430 3.740", "H -2.492 3.169 2.283", "H 1.576 1.340 -2.276", "H -0.972 -0.396 -3.720", "H 3.080 1.056 -0.804", "H 0.080 -1.884 4.002", "H 0.924 -0.981 3.037", "H 2.695 0.455 -2.880", "H -2.159 0.473 1.286", "H 0.579 -1.950 -3.390", "H -0.617 1.056 1.583"]}, "run_times": ["search by a learned potential (OrbMol-v2) plus a model of solvation (36 atoms): 1,162 s on 32 vCPUs (Intel Xeon).", "convergence of saddles, with the descents to their ends, by B3LYP-D4 in C-PCM water, in PySCF, 2 runs (36 atoms): 1,492 to 1,493 s each on 16 vCPUs (AMD EPYC, Intel Xeon).", "relaxation of the lowest candidates by B3LYP-D4 in C-PCM water, in PySCF, 3 runs (36 atoms): 827 to 953 s each on 16 vCPUs (AMD EPYC, Intel Xeon).", "vibrations by B3LYP-D4 in C-PCM water, in PySCF, 10 runs (36 atoms): 802 to 1,289 s each on 32 vCPUs (AMD EPYC, Intel Xeon).", "search by a learned potential (OrbMol-v2) plus a model of solvation, 3 runs (17 to 20 atoms): 240 to 461 s each on 16 vCPUs (AMD EPYC, Intel Xeon).", "relaxation of the lowest candidates by B3LYP-D4 in C-PCM water, in PySCF, 2 runs (19 to 20 atoms): 333 to 346 s each on 8 vCPUs (AMD EPYC).", "vibrations by B3LYP-D4 in C-PCM water, in PySCF, 3 runs (17 to 20 atoms): 212 to 577 s each on 16 vCPUs (AMD EPYC).", "relaxation of the lowest candidates by B3LYP-D4 in C-PCM water, in PySCF, 3 runs (7 to 17 atoms): 19 to 276 s each on 4 vCPUs (AMD EPYC).", "search by a learned potential (OrbMol-v2) plus a model of solvation, 2 runs (7 to 8 atoms): 22 to 161 s each on 4 vCPUs (AMD EPYC).", "vibrations by B3LYP-D4 in C-PCM water, in PySCF, 2 runs (7 to 8 atoms): 32 to 79 s each on 4 vCPUs (AMD EPYC).", "def2-TZVPD single points in PySCF, in four functionals in SMD water, and in ωB97M-V also in C-PCM and a vacuum, 5 runs (36 atoms): 760 to 1,350 s each on 16 vCPUs (AMD EPYC, Intel Xeon).", "def2-TZVPD single points in PySCF, in four functionals in SMD water, and in ωB97M-V also in C-PCM and a vacuum, 5 runs (7 to 20 atoms): 45 to 816 s each on 4 vCPUs (AMD EPYC)."]}